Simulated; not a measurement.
{"formula": "AgAlGeO4", "space_group": "I-4", "property": "band gap", "method": {"name": "HSE06, without phonons or spin–orbit coupling, but for the values that name the coupling", "program": "dft", "known_error": "In our tests on 80 compounds of Cu or Ag, HSE06 missed the measured gap by 0.35 eV on average, and was usually too narrow."}, "notes": ["Coordinates of k are in the reciprocal axes of the conventional cell."], "values": {"band_gap_eV": 3.46, "gap_type": "indirect", "valence_top_at": "zone-boundary point k = (0.5, 0, 0.5)", "conduction_bottom_at": "Γ", "least_direct_gap_eV": 3.92, "least_direct_gap_at": "Γ", "band_gap_with_spin_orbit_eV": 3.39}, "structure": {"cell": {"a": 5.059, "c": 7.82}, "sites": [["Ag", "2a", 0, 0, 0], ["Al", "2b", 0, 0, 0.5], ["Ge", "2c", 0, 0.5, 0.25], ["O", "8g", 0.1417, 0.2533, 0.3764]], "relaxed_in": "r²SCAN", "starting_structure": "a calculated one from the Alexandria database"}, "ground_state": {"method": "r²SCAN", "program": "dft", "energy_above_hull_meV_per_atom": 63, "band_gap_eV": 2.17, "magnetic_order": "none"}, "notes_on_the_results": {"notes": ["The gap with spin–orbit coupling is HSE06's, less the 0.07 eV that the coupling takes from the gap in r²SCAN on this structure."]}, "run_times": {"this_property": ["HSE06 single point with band energies (7 atoms, 5×5×5 k-mesh, bands at 5 k-points): 20 s on 16 vCPUs (AMD EPYC).", "r²SCAN+SOC single point with band energies (7 atoms, 5×5×5 k-mesh, with a search for the band edges over many further k-points): 12 s on 16 vCPUs (AMD EPYC).", "Together these used 8.5 vCPU-minutes.", "Of these, the runs added for a study of the band edges with spin–orbit coupling (methods run: r²SCAN+SOC) used 3.2 vCPU-minutes.", "A calculation may also rest on runs that weren't added for it."]}}